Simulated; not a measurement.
{"formula": "SrNb8O14", "space_group": "Pbam", "property": "Seebeck coefficient against doping and temperature", "of": {"carriers": "holes"}, "method": {"name": "Boltzmann equation at a constant relaxation time, on r²SCAN's bands with spin–orbit coupling", "program": "The DFT code and BoltzTraP2 26.3.1", "known_error": "In our tests on 18 doped crystals with gaps under 1 eV in r²SCAN, it missed 76 measured coefficients by 24 μV/K in the median, and nine in ten by under 100. Our checks add no k-points between the lines that a note describes, so a value can occasionally be off by several times what they show, above all where many bands cross near an edge, as in a supercell."}, "notes": ["The undoped values hang on the gap, and the coefficient above all on the assumption that electrons and holes have the same relaxation time.", "Each mass is that of one parabolic band with as many holes and the same conductivity or Seebeck coefficient. Those are of the holes alone, and count the undoped crystal's own among them.", "The values without an axis are for grains of all orientations side by side.", "While one sign of carrier conducts, the coefficient depends on how the relaxation time changes with energy, and not on its length. The second set of values has scattering in proportion to the density of states, which in doped crystals missed measurements by more, nearly always falling short, and sometimes had the wrong sign.", "Doping only moves the Fermi level in the static crystal's bands, which is crude at 10²¹ per cm³. Phonon drag and polarons are left out, and whether the crystal can be so doped or so heated isn't calculated."], "caution": "Some of these results are doubtful; see the notes after them.", "values": {"net_doping_per_cm3": [1e+18, 1e+19, 1e+20, 1e+21], "seebeck_coefficient_microvolt_per_K": {"300 K": [682, 536, 339, 143], "600 K": [-251, -146, 318, 182], "900 K": [-213, -205, -91, 183]}, "seebeck_coefficient_with_scattering_by_density_of_states_microvolt_per_K": {"300 K": [412, 506, 312, 127], "600 K": [-392, -388, 74, 175], "900 K": [-284, -286, -287, 100]}, "seebeck_coefficient_by_axis_microvolt_per_K": {"a": {"300 K": [688, 533, 335, 132], "600 K": [-217, -105, 320, 174], "900 K": [-177, -168, -44, 188]}, "b": {"300 K": [732, 549, 351, 151], "600 K": [null, 185, 365, 181], "900 K": [null, null, 158, 190]}, "c": {"300 K": [568, 510, 315, 132], "600 K": [-382, -346, 210, 193], "900 K": [-293, -293, -255, 162]}}, "conductivity_over_relaxation_time_1e18_per_ohm_m_s": {"300 K": [0.0064, 0.061, 0.6, 5.4], "600 K": [0.29, 0.24, 0.47, 3.9], "900 K": [1.6, 1.5, 1.2, 3.1]}, "conductivity_over_relaxation_time_by_axis_1e18_per_ohm_m_s": {"a": {"300 K": [0.0046, 0.044, 0.44, 3.9], "600 K": [0.17, 0.15, 0.31, 2.6], "900 K": [0.89, 0.86, 0.7, 2.1]}, "b": {"300 K": [0.0099, 0.097, 0.97, 9.2], "600 K": [0.2, 0.21, 0.75, 6.7], "900 K": [0.97, 0.96, 1.1, 5.1]}, "c": {"300 K": [0.0046, 0.042, 0.41, 3.2], "600 K": [0.49, 0.37, 0.34, 2.5], "900 K": [2.9, 2.8, 1.8, 2.3]}}, "undoped_seebeck_coefficient_microvolt_per_K": {"300 K": -352, "600 K": -260, "900 K": -214}, "undoped_seebeck_coefficient_with_scattering_by_density_of_states_microvolt_per_K": {"300 K": -696, "600 K": -391, "900 K": -284}, "undoped_seebeck_coefficient_by_axis_microvolt_per_K": {"a": {"300 K": -282, "600 K": -227, "900 K": -178}, "b": {"300 K": null, "600 K": null, "900 K": null}, "c": {"300 K": -611, "600 K": -384, "900 K": -293}}, "undoped_conductivity_over_relaxation_time_1e18_per_ohm_m_s": {"300 K": 0.0025, "600 K": 0.29, "900 K": 1.6}, "undoped_conductivity_over_relaxation_time_by_axis_1e18_per_ohm_m_s": {"a": {"300 K": 0.0016, "600 K": 0.17, "900 K": 0.89}, "b": {"300 K": 0.0019, "600 K": 0.2, "900 K": 0.97}, "c": {"300 K": 0.0041, "600 K": 0.51, "900 K": 2.9}}, "undoped_carriers_of_each_sign_per_cm3": {"300 K": 1.1e+17, "600 K": 1.3e+19, "900 K": 7.5e+19}, "fermi_level_below_the_valence_band_top_eV": {"300 K": [-0.17, -0.11, -0.05, 0.03], "600 K": [-0.25, -0.23, -0.14, -0.01], "900 K": [-0.28, -0.27, -0.23, -0.06]}, "conductivity_mass_in_electron_masses": {"300 K": [4.6, 4.6, 4.7, 5.2], "600 K": [6.5, 6.5, 6.6, 7.2], "900 K": [8.6, 8.6, 8.6, 9.3]}, "seebeck_mass_in_electron_masses": {"300 K": [6.5, 6.5, 6.5, 5.7], "600 K": [4.6, 4.6, 4.6, 4.1], "900 K": [3.7, 3.7, 3.6, 3.4]}, "highest_power_factor_over_relaxation_time_1e10_W_per_m_K2_s": {"300 K": 12, "600 K": 13, "900 K": 10}, "doping_at_that_power_factor_per_cm3": {"300 K": 6e+20, "600 K": 9e+20, "900 K": 1e+21}, "seebeck_coefficient_at_that_power_factor_microvolt_per_K": {"300 K": 182, "600 K": 192, "900 K": 183}, "gap_of_these_bands_eV": 0.4}, "structure": {"cell": {"a": 9.255, "b": 10.281, "c": 5.949}, "sites": [["Sr", "2a", 0, 0, 0], ["Nb", "4g", 0.1195, 0.335, 0], ["Nb", "4h", 0.117, 0.8371, 0.5], ["Nb", "8i", 0.1253, 0.5767, 0.2313], ["O", "2b", 0, 0, 0.5], ["O", "2d", 0, 0.5, 0.5], ["O", "4g", 0.2365, 0.1514, 0], ["O", "4h", 0.233, 0.6802, 0.5], ["O", "8i", 0.0057, 0.7537, 0.2466], ["O", "8i", 0.2393, 0.9136, 0.2468]], "relaxed_in": "r²SCAN", "starting_structure": "a measured one from the Crystallography Open Database"}, "ground_state": {"method": "r²SCAN", "program": "dft", "energy_above_hull_meV_per_atom": 0, "magnetic_order": "none"}, "notes_on_the_results": {"notes": ["The undoped crystal's own electrons and holes change the coefficient by 10 μV/K or more up to 10¹⁸ per cm³ at 300 K, up to 10²⁰ at 600 K and up to 10²¹ at 900 K, and the second set's often at heavier doping and lower temperature too. Those values, of which some even have their sign reversed, hang on the gap, and on giving electrons and holes the same relaxation time. r²SCAN usually makes a gap too narrow. HSE06 gives these bands a gap of 0.92 eV.", "The bands have a gap of 0.40 eV, against a gap of 0.41 eV without spin–orbit coupling.", "Within 0.3 eV of their top, the valence bands have maxima at a point near k = (0, 0.11, 0.23) (2 valleys), at a point near k = (0.06, 0, 0.1) (one valley, 0.04 eV lower), at the zone-boundary point k = (0, 0.5, 0.5) (one valley, 0.09 eV lower) and at the zone-boundary point k = (0.5, 0, 0) (one valley, shared by 2 bands, 0.11 eV lower). Here k is in the reciprocal axes of the conventional cell. Valleys with a barrier of under 15 meV between them count as one. Where two bands cross, the interpolation can make the crossing look like a valley.", "The sums count the calculated bands' states within 1.2 eV of the band edges, with BoltzTraP2's limit on the Fermi function's argument (fd._FD_XMAX) set to 60. For the second set, our script finds the mean squared velocity at each energy in bins of 0.005 meV, on up to eight randomly shifted k-meshes.", "BoltzTraP2 interpolated the bands from 248 k-points that symmetry leaves distinct, and misses further points near the edges by about 1 meV. The crystal's lattice planes lie up to 10.3 Å apart, so each k-point near a band edge was put on a line of 12 across the zone, at right angles to those planes. As a check, the sums were repeated with lines of half as many, and with a Fourier series that is smoother from one line to the next, each time with other random shifts. That changes the given tables of Seebeck coefficients and conductivities by 4% or less, with a coefficient's size taken as at least 86 μV/K and at most 500. Any that it changes by over 5%, or doesn't give, is null, as is an axis's coefficient wherever its conductivity is. So is any mass or power factor that rests on one, or itself changes by over 10%, or whose best doping isn't settled.", "The highest power factor is sought among the dopings of 10¹⁷ to 10²¹ per cm³ that give the coefficient the carriers' own sign, and leave the Fermi level within 0.5 eV of the gap. At 900 K it is still rising at one of those limits.", "The remaining notes are on the crystal's structure and ground state.", "In r²SCAN, a gap as narrow as this crystal's is often half the real one, or less."]}, "run_times": {"this_property": ["r²SCAN+SOC single point with band energies, 3 runs (46 atoms, 54 k-points): from 86 s (bands at 20 k-points) to 4.3 min (bands at 84 k-points) on 16 vCPUs (AMD EPYC), summing to 7.2 min.", "r²SCAN+SOC single point with band energies, 2 runs (46 atoms, 54 k-points): 6.9 min (bands at 76 k-points) and 9.1 min (bands at 77 k-points) on 16 vCPUs (Intel Xeon).", "BoltzTraP2, band interpolation and Boltzmann transport, 3 runs (46 atoms, 22 bands): from 11 s (248 irreducible k-points) to 12 s (153 irreducible k-points) on 4 vCPUs (AMD EPYC), summing to 35 s.", "BoltzTraP2, band interpolation and search for valleys (46 atoms, 22 bands, 101 irreducible k-points): 3 s on 4 vCPUs (AMD EPYC).", "Together these used 6.2 vCPU-hours."]}}